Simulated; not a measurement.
{"property": "hyperfine couplings of a paramagnetic defect, as ESR and ENDOR would see them", "host": "3C-SiC", "formula": "SiC", "defect": "Rh on a site of Si", "symbol": "Rh_Si", "charge": -1, "spin_S": "1", "method": "Every coupling is calculated by DFT, and not measured, in the plane-wave PAW program VASP 6.6.1 (a patched build), with the tensors as in Szász, Hornos, Marsman and Gali (Phys. Rev. B 88, 075202). Each is under its method's name: the screened hybrid HSE06; DD-PBE0, an unscreened hybrid with a share of 1/ε∞ = 0.153 of exact exchange (with ε∞ from r²SCAN in our DFT code); the meta-GGA r²SCAN; or the GGA PBEsol. With less exact exchange a trapped carrier tends to spread further. The cell has 216 sites, on r²SCAN's lattice from our DFT code, with the Γ point alone, a cutoff of 400 eV and the PAW files C, Rh_sv_GW and Si_GW. The starting structure and the spin came from an earlier search over sites, shapes and spins, in r²SCAN and HSE06 in our DFT code. That state was first relaxed more tightly in HSE06 in that program. HSE06 relaxed it at that spin, aiming at forces under 0.05 eV/Å. Each method was then made self-consistent at that one structure and spin, from HSE06's orbitals. The contact term includes VASP's perturbative term for the core's polarisation at C and Rh, which VASP finds with a GGA's potential in every method. It leaves out the frozen core's polarisation at Si. No zero-field splitting is given, since this method can't give one for spins on heavier atoms or on separate anions. The calculation is scalar-relativistic, with no spin–orbit coupling, and so has no g shift and no orbital term. It has no vibrations either. Nuclear spins, moments and abundances are from EasySpin's table, after Stone (IAEA INDC(NDS)-0658 and 0650).", "lab_check": "For transition-metal guests' own nuclei, the method missed its check against 28 measured couplings: HSE06's median error in a coupling's size was 39%, with 8 within 30%. DD-PBE0's was 39%, r²SCAN's 51% and PBEsol's 48%. Even the 16 d³ and d⁵ ions of V to Fe, which have little orbital moment, were all too small in size in HSE06, by 30 to 57%. The 5 d⁷ and d⁸ ions of Co, Ni and Cu, whose orbital term is left out, were all too large, by 15 to 216%. For nuclei other than transition-metal guests' own, the method passed its check against 73 measured couplings of 45 centres: HSE06's median error in a coupling's size was 7%, with 65 within 30%. DD-PBE0's was 7%, r²SCAN's 10% and PBEsol's 19%. HSE06's median error in 16 measured quadrupole couplings' sizes was 8%, and 58 of 71 centres had the point group of their source's model. Signs weren't checked, and many of the measured values were read from abstracts or from others' tables. Another 8 measured centres have no finished calculation.", "known_error": "In tests in HSE06 on a few centres, the largest coupling of the atom with the most spin changed by up to 7% in a cell twice as large (5 centres, in SiC, AlN, Si₃N₄ and HfO₂), by up to 3% with a higher cutoff and finer grids (9 centres), and by under 1% when relaxed further (10). In the first two of those tests, weaker couplings changed by up to 11% and 6%. All of those were at the Γ point. For five more centres in smaller cells of InGaZnO₄, In₂O₃ and ZnO, three of them at a mean-value point, the higher cutoff and finer grids changed none by over 4%. In narrower gaps the spin reaches further, and the errors are larger: for Se⁺ in Si, in PBEsol, 512 sites on a mesh changed the nearest Si's coupling by about 20%, and a weaker one by over a factor of two. Each PAW file was tested on a few small radicals or free ions, against all-electron X2C in PySCF in the same functional, with the coupling's operator by our own code. Each isotope below has VASP's error in a for the worst test with s-like spin, and for the worst with pure p or d spin, whose a comes from polarisation alone, where there was such a test. Those errors are percentages of the all-electron HSE06 value, and a positive one lies on the side away from zero. With p or d spin, much of r²SCAN's and PBEsol's difference from HSE06 in a is this error in the core's treatment, so b and the atoms' spins compare the functionals more fairly. The field gradients weren't tested in that way. Quadrupole couplings of B, Zn, Ga, Ge and In may be somewhat off. Searching 47 defects again, with three times the random moves, found a state that was over 0.1 eV lower at 5 of their 154 stable charges (3%), all in oxides.", "definitions": "Couplings are for H = S·A·I, with the state's whole spin S, and include the sign of the isotope's magnetic moment. The isotropic part a is the contact term. The axial part b is half of the dipolar principal value of largest size, so an axial tensor has a + 2b along its axis and a − b across it. At g = 2, 28.0 MHz splits a line by 1 mT. Vzz is the electric field gradient's principal value of largest size, and η is |Vxx − Vyy|/|Vzz|. In the methods other than HSE06, b and Vzz are from the principal values whose axes lie nearest to HSE06's. An atom's spin is the net spin, in electrons, of all the space that is nearer to it than to any other atom, so a vacancy's is shared among its neighbours. The parts by angular momentum are those within its PAW sphere, which misses much of a diffuse orbital and can take in some of a neighbour's. Places are in Å from the defect's middle. They and the axes are in the Cartesian frame of the primitive cell below. A small v is a vacancy.", "notes": ["Another state, with S = 0, was relaxed too, and in HSE06 lies 0.06 eV above this one, which is too close to tell which is the ground state.", "Spin lies in the d shell of Rh. Except in high-spin d⁵ and octahedral d³, the missing orbital term can change its couplings by up to a factor of three, or even their sign.", "No mesh was run in this host to show the one k-point's error. In most centres in 4H-SiC a mesh moves some shell's coupling by over a tenth in PBEsol, so some here are probably as rough."], "structure_in_HSE06": {"in_words": "One Rh lies on a 4-fold site of Si, with 4 C at 2.02 Å.", "atoms_as_element_x_y_z_spin": ["Rh 0.00 0.00 0.00 0.64", "C 1.13 1.18 1.18 0.12", "C -1.13 1.18 -1.18 0.12", "C 1.13 -1.18 -1.18 0.12", "C -1.13 -1.18 1.18 0.12"]}, "spin_on_all_atoms_by_element": {"HSE06": {"C": 0.76, "Rh": 0.65, "Si": 0.6}, "DD-PBE0": {"C": 0.76, "Rh": 0.52, "Si": 0.72}, "r²SCAN": {"C": 0.78, "Rh": 0.46, "Si": 0.76}, "PBEsol": {"C": 0.77, "Rh": 0.27, "Si": 0.97}}, "isotopes": {"¹⁰³Rh": {"I": "1/2", "γ/2π_MHz/T": -1.348, "natural_abundance_percent": 100.0, "tests_on_radicals": {"with pure d spin": {"all_electron_a_in_HSE06_MHz": 95.3, "VASP's_error_percent": {"HSE06": 2, "r²SCAN": 7, "PBEsol": 1}}}}, "¹³C": {"I": "1/2", "γ/2π_MHz/T": 10.708, "natural_abundance_percent": 1.07, "tests_on_radicals": {"with s-like spin": {"all_electron_a_in_HSE06_MHz": 288, "VASP's_error_percent": {"HSE06": 1, "r²SCAN": 9, "PBEsol": 5}}, "with pure p spin": {"all_electron_a_in_HSE06_MHz": 83.2, "VASP's_error_percent": {"HSE06": 5, "r²SCAN": 40, "PBEsol": 19}}, "VASP's_error_in_b_in_HSE06_percent": 3}}, "²⁹Si": {"I": "1/2", "γ/2π_MHz/T": -8.465, "natural_abundance_percent": 4.6832, "tests_on_radicals": {"with s-like spin": {"all_electron_a_in_HSE06_MHz": -416, "VASP's_error_percent": {"HSE06": 1, "r²SCAN": -5, "PBEsol": 2}}, "with pure p spin": {"all_electron_a_in_HSE06_MHz": -145, "VASP's_error_percent": {"HSE06": 3, "r²SCAN": -15, "PBEsol": 8}}, "VASP's_error_in_b_in_HSE06_percent": -1}}}, "about_the_shells": "No symmetry was imposed on the runs. The approximate point group has those of the crystal's operations that keep the nearby atoms within 0.07 Å (0.2 Å in a flexible network, if its bonds match), and the main spins and their couplings within 15%, in HSE06 or on a mesh if one was run. Spins and tensors are averaged over it, since the supercell and its k-point often have less symmetry than the defect. Where they split like nuclei by more than that, the group found is too low. A shell is the nuclei of one element that lie about as far from the defect's middle and whose principal values match within about 5% of the largest, by symmetry or by chance. Its values are their mean, and its place, neighbours and axis are those of one of them. Only the defect's own atoms, those with the most spin and the most strongly coupled are given, and none that lies nearly as close to the defect's image in the next cell. The values are for one frozen structure, whose spin can be gathered on fewer atoms than ESR finds. A real centre that hops or tunnels between like distortions shows their average, and one on another of the host's sites may differ.", "approximate_point_group": "D2d", "shells": [{"nucleus": "¹⁰³Rh", "count": 1, "role": "the defect's own and the one with the most spin in HSE06", "place_Å": "0.00 0.00 0.00", "neighbours": "4 C at 2.02 Å", "spin_on_each_atom": {"HSE06": 0.645, "DD-PBE0": 0.516, "r²SCAN": 0.458, "PBEsol": 0.27}, "spin_in_its_sphere_in_HSE06": {"s": 0.001, "p": 0.078, "d": 0.452}, "isotropic_a_MHz": {"DD-PBE0": 10.6, "r²SCAN": 13.4}, "core's_part_of_a_in_HSE06_MHz": 5.16, "axial_b_MHz": {"HSE06": 1.77, "DD-PBE0": 1.96, "r²SCAN": 2.01, "PBEsol": 1.97}, "principal_values_in_HSE06_MHz": [17.6, 12.3, 12.3], "axis_of_b_in_HSE06": "1.00 0.00 0.00"}, {"nucleus": "¹³C", "count": 4, "place_Å": "1.09 3.29 3.29", "from_the_nearest_atom_with_the_most_spin_Å": 4.78, "neighbours": "4 Si at 1.87 to 1.89 Å", "spin_on_each_atom": {"HSE06": 0.019, "DD-PBE0": 0.019, "r²SCAN": 0.019, "PBEsol": 0.017}, "spin_in_its_sphere_in_HSE06": {"s": 0.004, "p": 0.009}, "isotropic_a_MHz": {"DD-PBE0": 13.4, "r²SCAN": 13.8}, "core's_part_of_a_in_HSE06_MHz": -0.57, "axial_b_MHz": {"HSE06": 0.89, "DD-PBE0": 0.84, "r²SCAN": 0.84, "PBEsol": 0.69}, "principal_values_in_HSE06_MHz": [15.0, 12.3, 12.2], "axis_of_b_in_HSE06": "0.35 0.66 0.66"}, {"nucleus": "¹³C", "count": 4, "place_Å": "1.13 1.18 1.18", "from_the_nearest_atom_with_the_most_spin_Å": 2.02, "neighbours": "3 Si at 1.84 to 1.87 Å and 1 Rh at 2.02 Å", "spin_on_each_atom": {"HSE06": 0.119, "DD-PBE0": 0.112, "r²SCAN": 0.107, "PBEsol": 0.085}, "spin_in_its_sphere_in_HSE06": {"s": 0.002, "p": 0.048}, "isotropic_a_MHz": {"DD-PBE0": 1.17, "r²SCAN": 4.31}, "core's_part_of_a_in_HSE06_MHz": -5.32, "axial_b_MHz": {"HSE06": 4.56, "DD-PBE0": 4.36, "r²SCAN": 4.47, "PBEsol": 3.35}, "principal_values_in_HSE06_MHz": [11.5, -3.45, -0.85], "axis_of_b_in_HSE06": "0.37 0.66 0.66"}, {"nucleus": "¹³C", "count": 8, "place_Å": "3.28 -1.09 -3.28", "from_the_nearest_atom_with_the_most_spin_Å": 4.76, "neighbours": "4 Si at 1.88 to 1.90 Å", "spin_on_each_atom": {"HSE06": 0.008, "DD-PBE0": 0.008, "r²SCAN": 0.009, "PBEsol": 0.009}, "spin_in_its_sphere_in_HSE06": {"s": 0.002, "p": 0.003}, "isotropic_a_MHz": {"DD-PBE0": 7.0, "r²SCAN": 7.22}, "axial_b_MHz": {"HSE06": 0.41, "DD-PBE0": 0.39, "r²SCAN": 0.38, "PBEsol": 0.33}, "principal_values_in_HSE06_MHz": [7.31, 6.08, 6.08], "axis_of_b_in_HSE06": "0.70 -0.33 -0.63"}, {"nucleus": "¹³C", "count": 4, "place_Å": "-3.25 1.09 1.09", "from_the_nearest_atom_with_the_most_spin_Å": 3.6, "neighbours": "4 Si at 1.89 Å", "spin_on_each_atom": {"HSE06": 0.005, "DD-PBE0": 0.005, "r²SCAN": 0.005, "PBEsol": 0.006}, "spin_in_its_sphere_in_HSE06": {"s": 0.001, "p": 0.001}, "isotropic_a_MHz": {"DD-PBE0": 4.33, "r²SCAN": 4.45}, "core's_part_of_a_in_HSE06_MHz": 0.03, "axial_b_MHz": {"HSE06": -0.18, "PBEsol": -0.1}, "principal_values_in_HSE06_MHz": [3.78, 3.61, 3.15], "axis_of_b_in_HSE06": "0.38 0.65 0.65"}, {"nucleus": "²⁹Si", "count": 8, "place_Å": "2.17 0.00 -2.19", "from_the_nearest_atom_with_the_most_spin_Å": 3.08, "neighbours": "4 C at 1.87 to 1.90 Å", "spin_on_each_atom": {"HSE06": 0.02, "DD-PBE0": 0.02, "r²SCAN": 0.018, "PBEsol": 0.018}, "spin_in_its_sphere_in_HSE06": {"s": 0.001, "p": 0.001, "d": 0.005}, "isotropic_a_MHz": {"DD-PBE0": -1.48, "r²SCAN": -1.41}, "axial_b_MHz": {"HSE06": -0.28, "DD-PBE0": -0.28, "r²SCAN": -0.27, "PBEsol": -0.22}, "principal_values_in_HSE06_MHz": [-2.88, -2.23, -1.84], "axis_of_b_in_HSE06": "0.53 0.83 0.19"}, {"nucleus": "¹³C", "count": 4, "place_Å": "-3.27 -3.27 -3.27", "from_the_nearest_atom_with_the_most_spin_Å": 5.66, "neighbours": "4 Si at 1.88 to 1.89 Å", "spin_on_each_atom": {"HSE06": 0.002, "DD-PBE0": 0.002, "r²SCAN": 0.002, "PBEsol": 0.003}, "spin_in_its_sphere_in_HSE06": {"s": 0.001}, "isotropic_a_MHz": {"DD-PBE0": 3.12, "r²SCAN": 3.4}, "core's_part_of_a_in_HSE06_MHz": 0.1, "axial_b_MHz": {"HSE06": 0.06, "DD-PBE0": 0.05, "r²SCAN": 0.04, "PBEsol": 0.03}, "principal_values_in_HSE06_MHz": [2.55, 2.36], "axis_of_b_in_HSE06": "0.58 0.58 0.58"}, {"nucleus": "²⁹Si", "count": 4, "place_Å": "-0.01 -2.20 -2.20", "from_the_nearest_atom_with_the_most_spin_Å": 3.11, "neighbours": "4 C at 1.84 to 1.89 Å", "spin_on_each_atom": {"HSE06": 0.031, "DD-PBE0": 0.031, "r²SCAN": 0.027, "PBEsol": 0.026}, "spin_in_its_sphere_in_HSE06": {"d": 0.01}, "isotropic_a_MHz": {"DD-PBE0": 1.55, "r²SCAN": 1.63}, "axial_b_MHz": {"HSE06": 0.34, "DD-PBE0": 0.28, "r²SCAN": 0.26}, "principal_values_in_HSE06_MHz": [2.53, 1.7, 1.34], "axis_of_b_in_HSE06": "0.17 0.70 0.70"}], "agreement_between_methods": {"about": "Each is against HSE06. The overlap is 1 − Σ|s − s′|/Σ(|s| + |s′|) over all atoms, and is 1 where their spins are the same. The counts and the mean are over the shells above that have a principal value of 5 MHz or more in HSE06, and the mean is of the changes' sizes, in the principal value whose axis lies nearest to that of HSE06's largest.", "DD-PBE0": {"overlap_of_the_atoms'_spins": 0.92, "shells_with_the_same_sign_of_a": "4 of 4", "same_strongest_shell": false, "mean_change_in_the_largest_principal_value_percent": 10}, "r²SCAN": {"overlap_of_the_atoms'_spins": 0.87, "shells_with_the_same_sign_of_a": "4 of 4", "same_strongest_shell": true, "mean_change_in_the_largest_principal_value_percent": 7}, "PBEsol": {"overlap_of_the_atoms'_spins": 0.72, "shells_with_the_same_sign_of_a": "4 of 4", "same_strongest_shell": false, "mean_change_in_the_largest_principal_value_percent": 30}}, "host_crystal": {"space_group": "F-43m", "primitive_cell_Å": ["2.1783 -2.1783 0.0000", "-2.1783 0.0000 -2.1783", "2.1783 2.1783 0.0000"], "supercell_matrix": [[-3, 0, 3], [-3, 0, -3], [-3, -6, -3]], "nearest_image_Å": 13.1}, "run_times": ["a rough start in PBEsol or PBEsol+U, an HSE06 relaxation, and the couplings in HSE06 and then in the three other methods, in VASP (216 atoms): 10,151 s on 16 vCPUs (Intel Xeon).", "a rough start in PBEsol or PBEsol+U and an HSE06 relaxation of the other state, in VASP (216 atoms): 6,270 s on 16 vCPUs (Intel Xeon)."]}